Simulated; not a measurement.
{"formula": "Hg4ZnTe5", "space_group": "R3m", "property": "quasiparticle band gap", "method": {"name": "G₀W₀ from HSE06, without phonons or spin–orbit coupling", "program": "dft"}, "notes": ["Spin–orbit coupling on Hg and Te can narrow the gap by tenths of an eV or more where their p or d states form a band edge, above all a degenerate one.", "The DFT code gives the quasiparticle levels, and our own scripts extrapolate them in plane waves and k-points and interpolate them onto a denser mesh of k-points."], "caution": "Some of these results are doubtful; see the notes after them.", "structure": {"cell": {"a": 4.548, "c": 55.91}, "sites": [["Hg", "3a", 0, 0, 0], ["Hg", "3a", 0, 0, 0.1967], ["Hg", "3a", 0, 0, 0.4015], ["Hg", "3a", 0, 0, 0.5984], ["Zn", "3a", 0, 0, 0.7998], ["Te", "3a", 0, 0, 0.1462], ["Te", "3a", 0, 0, 0.3513], ["Te", "3a", 0, 0, 0.5482], ["Te", "3a", 0, 0, 0.7527], ["Te", "3a", 0, 0, 0.9497]], "relaxed_in": "r²SCAN+rVV10", "starting_structure": "a calculated one from the Materials Project"}, "values": {"band_gap_eV": 0.26, "gap_type": "direct", "valence_top_at": "Γ", "conduction_bottom_at": "Γ", "least_direct_gap_eV": 0.26, "numerical_error_eV": 0.05, "quasiparticle_weight_at_valence_top": 0.74, "quasiparticle_weight_at_conduction_bottom": 0.76, "gap_between_the_same_states_in_HSE06_eV": 0.23, "gap_between_the_same_states_with_bare_exchange_eV": 4.5, "band_gap_with_spin_orbit_eV": null}, "ground_state": {"method": "r²SCAN+rVV10", "program": "dft", "energy_above_hull_meV_per_atom": 14, "band_gap_eV": 0.0, "band_gap_with_spin_orbit_eV": 0.0, "magnetic_order": "none"}, "notes_on_the_results": {"notes": ["On 49 k-points, with the screening and the empty bands cut off at 100 eV, G₀W₀'s gap is an unconverged 0.25 eV. Extrapolating the mesh, from 25 and 49 points, changes that by 0.00 eV. Extrapolating the basis, by runs with harder PAW files and cutoffs of up to 260 eV on a coarser mesh, and by a remainder that is fitted to higher cutoffs in small cells, changes it by +0.02 eV. The numerical error is about ±0.05 eV, mostly from the basis.", "A gap as narrow as HSE06's screens too strongly, and one step of GW from it is unreliable.", "The gap with spin–orbit coupling isn't given. The coupling's effect is taken from r²SCAN's band edges, and without a hybrid the crystal has hardly any gap.", "The remaining notes are on the crystal's structure and ground state.", "The ground state's bands, in r²SCAN+rVV10, touch or overlap only slightly, and that functional can close a real gap."], "on_the_method": {"known_error": "We have no test from so narrow a gap in HSE06, and in our tests on six crystals whose gaps in r²SCAN are too narrow to start from, G₀W₀ from HSE06 without spin–orbit coupling was 0.1 to 0.5 eV wider than the measured gap."}}, "run_times": {"this_property": ["G₀W₀@HSE06 quasiparticle energies with their ground state, 3 runs (10 atoms): from 23 s (4 k-points, 906 bands, 105 eV screening cutoff) to 52 s (25 k-points, 844 bands, 100 eV screening cutoff) on 16 vCPUs (AMD EPYC), summing to 2.1 min.", "G₀W₀@HSE06 quasiparticle energies with their ground state, 2 runs (10 atoms): 39 s (4 k-points, 3,268 bands, 260 eV screening cutoff) and 40 s (49 k-points, 844 bands, 100 eV screening cutoff) on 60 vCPUs (AMD EPYC).", "G₀W₀@HSE06 quasiparticle energies with their ground state (10 atoms, 4 k-points, 844 bands, 100 eV screening cutoff): 36 s on 4 vCPUs (AMD EPYC).", "r²SCAN+rVV10 single point with band energies (10 atoms, 169 k-points, bands at 11 k-points): 18 s on 4 vCPUs (AMD EPYC).", "r²SCAN single point (10 atoms, 25 k-points): 7 s on 4 vCPUs (Intel Xeon 6975P-C).", "r²SCAN single point (10 atoms, 289 k-points): 23 s on 4 vCPUs (AMD EPYC).", "r²SCAN single point with band energies, 2 runs (10 atoms, 169 k-points): 22 s (bands at 88 k-points) and 34 s (bands at 266 k-points) on 16 vCPUs (AMD EPYC).", "r²SCAN single point with band energies (10 atoms, 169 k-points, bands at 3 k-points): 23 s on 4 vCPUs (AMD EPYC).", "Together these used 2.2 vCPU-hours."]}}